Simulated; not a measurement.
{"formula": "Na2LiRhH6", "space_group": "P-3m1", "property": "refractive index and optical absorption", "method": {"name": "r²SCAN by independent particles, moved to HSE06's gap, without excitons, local fields, phonons or spin–orbit coupling", "program": "dft", "known_error": "In our tests on 54 crystals with direct gaps over 1.2 eV, it missed the refractive index measured below the gap by 3% on average, while Abbe numbers were about a quarter too high, and absorption near the edge was often only half the measured."}, "notes": ["If this gap lies between the filled and the empty d levels of Rh, excitations within that shell can absorb light far below it.", "The onsets share the error of HSE06's gap. In our tests on 13 compounds of Ru, Rh or Os without moments, to which it gave under 2.3 eV, HSE06's gap was always wider than the measured one, by 0.35 eV on average.", "The remaining notes are on the crystal's structure and ground state.", "The gap in r²SCAN is typically 20 to 30% too narrow, by our tests."], "caution": "Some of these results are doubtful; see the notes after them.", "structure": {"cell": {"a": 5.183, "c": 4.957}, "sites": [["Na", "2d", "1/3", "2/3", 0.354], ["Li", "1a", 0, 0, 0], ["Rh", "1b", 0, 0, 0.5], ["H", "6i", 0.1488, 0.8512, 0.6987]], "relaxed_in": "r²SCAN", "starting_structure": "a calculated one, made by putting other elements into a structure from the Materials Project or the Crystallography Open Database and relaxing it with the learned potential PET-OMat"}, "values": {"refractive_index_at_long_wavelengths": 1.8, "electronic_permittivity": 3.23, "refractive_index_at_589_nm": 1.85, "refractive_index_at_589_nm_by_polarisation": {"across c": 1.83, "along c": 1.89}, "birefringence_at_long_wavelengths": 0.056, "birefringence_at_589_nm": 0.064, "abbe_number": 22, "onset_of_direct_absorption_at_1_per_μm_eV": 4.34, "onset_above_band_gap_eV": 0.39, "onset_of_direct_absorption_at_10_per_μm_eV": 5.41, "direct_absorption_at_589_nm_per_μm": 0, "efficiency_of_an_ideal_solar_cell_0.5_μm_thick_by_direct_absorption_percent": 0.0}, "ground_state": {"method": "r²SCAN", "program": "dft", "energy_above_hull_meV_per_atom": 0, "magnetic_order": "none"}, "notes_on_the_results": {"notes": ["Every transition is moved up by 0.77 eV, which makes the least direct gap 4.21 eV, as in HSE06. The band gap in HSE06 is 3.95 eV, and without phonons nothing is absorbed between the two.", "The transition across r²SCAN's least direct gap, at L, is forbidden or nearly so: its Kane energy 2|p|²/m is under 0.01 eV. The first transition at that point whose mean Kane energy is 1 eV or more lies 1.20 eV higher.", "Some polarisation reaches 1 per μm at 4.32 eV, and at 4.52 eV all of them do, a spread of 0.19 eV. By axis, it is first reached at 4.32 eV across c and 4.52 eV along c.", "Up to 11 eV, the mean ε₂, smoothed by 0.1 eV, has peaks of 6.3 at 6.2 eV and 4.2 at 7.6 eV.", "Spin–orbit coupling, which is left out, narrows the band gap by 0.05 eV, and may move the onsets by as much."]}, "run_times": {"this_property": ["HSE06 single point with band energies (10 atoms, 4×4×4 k-mesh, bands at 3 k-points): 10 s on 16 vCPUs (AMD EPYC).", "r²SCAN single point with independent-particle optics (10 atoms, 180 k-points, 45-point k-mesh for the optics, 55 bands, k·p interpolation between the k-points): 26 s on 4 vCPUs (Intel Xeon).", "r²SCAN single point with independent-particle optics (10 atoms, 180 k-points, 1 k-point for the optics, 21 empty bands): 6 s on 4 vCPUs (Intel Xeon).", "Together these used 4.8 vCPU-minutes."]}}